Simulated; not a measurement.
{"formula": "Sn3N4", "space_group": "Fd-3m", "property": "relaxed structure and ground state", "method": {"name": "r²SCAN", "program": "dft", "spin_orbit_shift_from": {"band gap": "r²SCAN+SOC", "formation energy": "r²SCAN+SOC"}, "in_general": "The crystal is relaxed with density functional theory in a plane-wave PAW code, using r²SCAN, a meta-GGA functional, with spin. DFT starts from a learned potential's guess (PET-MAD or PET-OMat) where that lies near the starting structure, and from the starting structure too where the guess goes far. A few collinear magnetic orders are tried wherever a moment survives, and the relaxation keeps the starting symmetry unless such an order lowers it. All this is at 0 K, for perfectly ordered crystals, without zero-point energy, spin–orbit coupling, a Hubbard U or long-range dispersion forces."}, "structure": {"origin_choice": 2, "cell": {"a": 9.037}, "sites": [["Sn", "8a", 0.125, 0.125, 0.125], ["Sn", "16d", 0.5, 0.5, 0.5], ["N", "32e", 0.259, 0.259, 0.259]], "relaxed_in": "r²SCAN", "starting_structure": "a calculated one from the Materials Project", "before_relaxation": {"space_group": "Fd-3m", "origin_choice": 2, "cell": {"a": 9.048}, "sites": [["Sn", "8a", 0.125, 0.125, 0.125], ["Sn", "16d", 0.5, 0.5, 0.5], ["N", "32e", 0.259, 0.259, 0.259]]}}, "values": {"volume_Å3_per_atom": 13.18, "density_g_per_cm3": 7.42, "formation_energy_eV_per_atom": 0.08, "cohesive_energy_eV_per_atom": 4.05, "band_gap_eV": 0.92, "least_direct_gap_eV": 0.92, "formation_energy_with_spin_orbit_eV_per_atom": 0.088, "band_gap_with_spin_orbit_eV": 0.92, "magnetic_order": "none"}, "notes_on_the_results": {"notes": ["Relaxed Sn₃N₄: space group Fd-3m, 14 atoms in the primitive cell, 13.18 Å³ per atom, 7.42 g/cm³", "Neighbours: Sn1 has 4 N at 2.10 Å [SnN₄ tetrahedron]. Sn2 has 6 N at 2.18 Å [SnN₆ octahedron, angles 86 to 94°]. N has 4 Sn (1 at 2.10 and 3 at 2.18 Å). The shortest Sn–Sn distance is 3.19 Å.", "Formation energy: 0.080 eV per atom, from grey Sn (space group Fd-3m) and N₂ molecules.", "Magnetism: no moments survive from a start with parallel spins.", "Band gap (r²SCAN): 0.92 eV, direct, at Γ.", "Band gap in r²SCAN, with spin–orbit coupling: 0.92 eV, against 0.92 eV without it. With it the gap is direct, or nearly so.", "In r²SCAN the coupling raises the formation energy by 0.008 eV per atom, to 0.088."]}, "run_times": {"this_calculation": ["r²SCAN single point, 3 runs (14 atoms): from 6 s (4×4×4 k-mesh) to 9 s (6×6×6 k-mesh) on 4 vCPUs (AMD EPYC), summing to 22 s.", "r²SCAN relaxation (14 atoms, 5×5×5 k-mesh, 2 steps): 5 s on 4 vCPUs (AMD EPYC).", "r²SCAN single point with band energies, 2 runs (14 atoms, 5×5×5 k-mesh): 6 s (bands at 9 k-points) and 9 s (bands at 47 k-points) on 4 vCPUs (AMD EPYC).", "r²SCAN+SOC single point with band energies (14 atoms, 4×4×4 k-mesh, bands at 7 k-points): 13 s on 4 vCPUs (AMD EPYC).", "Together these used 3.7 vCPU-minutes."]}}